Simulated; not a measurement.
{"formula": "C12H12ClNO5", "space_group": "P2_1", "property": "orbital make-up of the electronic states", "method": {"name": "r²SCAN+rVV10, with Löwdin's projections of the states", "program": "our DFT code", "known_error": "In our tests on 61 crystals, our DFT code and VASP agreed within 0.05 eV on a centre and 1 point on a share nine times in ten, but another choice of orbitals often changes a share by 10 to 60% of itself, and typically moves a centre by 0.1 eV, or by 0.3 for an early metal's d and 0.7 for a metal's p."}, "notes": ["Our DFT code projects the states on free atoms' orbitals, made orthogonal by Löwdin's method, and our own script averages over energy, so counts and shares are approximate.", "A shell's centre is the mean energy of the middle 80% of its filled states, over all its element's atoms, and its marks are the means around their 10% and 90% points. Its count includes its share of the bonds, so a formally empty shell has one too.", "Energies are from the valence-band top, and states are counted down to −12 eV. A shell may have gaps between its marks, so its centre is a mean and needn't be a level. Weight in a distant band can pull a mark far out, and the centre too.", "The shares of the highest filled and the lowest empty state are means over any states that are degenerate with them. Those within 0.3 eV can differ, since a flatter band nearby can outweigh that state.", "The rest of the states lies in shells that aren't named, such as most elements' outer s, or in no orbital, as between the atoms.", "The remaining notes are on the crystal's structure and ground state.", "In a crystal of molecules, the gap in r²SCAN+rVV10 was typically 35 to 45% narrower than by G₀W₀ in our tests."], "caution": "Some of these results are doubtful; see the notes after them.", "structure": {"cell": {"a": 8.525, "b": 5.688, "c": 12.7, "beta": 104.7}, "sites": [["C", "2a", 0.0499, 0, 0.3222], ["C", "2a", 0.074, 0.2627, 0.1641], ["C", "2a", 0.1084, 0.0504, 0.2205], ["C", "2a", 0.1089, 0.2022, 0.4053], ["C", "2a", 0.1356, 0.4818, 0.7016], ["C", "2a", 0.1317, 0.3051, 0.0729], ["C", "2a", 0.2032, 0.8826, 0.1856], ["C", "2a", 0.2247, 0.1342, 0.0391], ["C", "2a", 0.2609, 0.9229, 0.0943], ["C", "2a", 0.3606, 0.361, 0.5149], ["C", "2a", 0.3892, 0.662, 0.7814], ["C", "2a", 0.4462, 0.8466, 0.7144], ["H", "2a", 0.0017, 0.3958, 0.1909], ["H", "2a", 0.0343, 0.7028, 0.3932], ["H", "2a", 0.1045, 0.4686, 0.0283], ["H", "2a", 0.2331, 0.7209, 0.231], ["H", "2a", 0.2935, 0.5243, 0.5168], ["H", "2a", 0.3346, 0.7925, 0.0669], ["H", "2a", 0.3369, 0.0426, 0.4382], ["H", "2a", 0.4036, 0.8095, 0.6276], ["H", "2a", 0.4032, 1.021, 0.7289], ["H", "2a", 0.4293, 0.4868, 0.7658], ["H", "2a", 0.4277, 0.7002, 0.8683], ["H", "2a", 0.4213, 0.3466, 0.2642], ["O", "2a", 0.0213, 0.3542, 0.4259], ["O", "2a", 0.1177, 0.7888, 0.369], ["O", "2a", 0.197, 0.3124, 0.6702], ["O", "2a", 0.2122, 0.6616, 0.7566], ["O", "2a", 0.4967, 0.8327, 0.439], ["N", "2a", 0.2728, 0.188, 0.4515], ["Cl", "2a", 0.297, 0.1861, 0.925]], "relaxed_in": "r²SCAN+rVV10", "starting_structure": "a measured one from the Crystallography Open Database"}, "values": {"filled_shells": {"C 2p": {"electrons_per_atom": 2.6, "centre_eV": -4.94, "lower_mark_eV": -9.2, "upper_mark_eV": -1.3}, "H 1s": {"electrons_per_atom": 0.7, "centre_eV": -5.5, "lower_mark_eV": -10.0, "upper_mark_eV": -2.3}, "O 2p": {"electrons_per_atom": 4.6, "centre_eV": -3.61, "lower_mark_eV": -7.7, "upper_mark_eV": -0.8}, "N 2p": {"electrons_per_atom": 3.8, "centre_eV": -5.89, "lower_mark_eV": -10.8, "upper_mark_eV": -1.1}, "Cl 3p": {"electrons_per_atom": 5.1, "centre_eV": -2.99, "lower_mark_eV": -6.3, "upper_mark_eV": -1.2}}, "shares_within_0.3_eV_of_the_valence_band_top_percent": {"O 2p": 48, "C 2p": 37, "Cl 3p": 7, "N 2p": 4, "H 1s": 1, "the rest": 3}, "shares_within_0.3_eV_of_the_conduction_band_bottom_percent": {"C 2p": 65, "O 2p": 27, "H 1s": 1, "Cl 3p": 1, "the rest": 6}, "shares_of_the_highest_filled_state_percent": {"C 2p": 42, "O 2p": 41, "Cl 3p": 9, "N 2p": 3, "H 1s": 1, "the rest": 3}, "shares_of_the_lowest_empty_state_percent": {"C 2p": 64, "O 2p": 28, "H 1s": 2, "the rest": 6}}, "ground_state": {"method": "r²SCAN+rVV10", "program": "our DFT code", "energy_above_hull_meV_per_atom": 249, "magnetic_order": "none"}, "notes_on_the_results": {"notes": ["What a shell has below the lowest energy that is counted, as in the 2s bands of N, O and F, is left out, so its count can be short. That limit may run through a band here, so the marks and centres of N 2p may depend on it.", "The remaining notes are on the crystal's structure and ground state.", "Its volume ends 9% smaller than in the measured structure from which it began. The calculation leaves out thermal and zero-point expansion."]}, "run_times": {"this_property": ["Our DFT code, r²SCAN+rVV10 single point with density of states (62 atoms, 45 k-points, 350-point k-mesh for the density of states): 2.2 min on 16 vCPUs (AMD EPYC)."]}}